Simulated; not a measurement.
{"formula": "HgCr2Se4", "space_group": "Fd-3m", "property": "magnetocrystalline anisotropy and orbital moments", "method": {"name": "r²SCAN with spin–orbit coupling, by second variation with a local stand-in for r²SCAN's exchange–correlation kernel in the spins' response", "program": "dft", "known_error": "We haven't tested its orbital moments against measurements."}, "notes": ["Orbital moments are means over a site's atoms, within atomic spheres, in second variation, and positive where parallel to the atom's spin.", "The finest k-mesh has 125 points, with 175 empty bands and a smearing of 0.1 eV.", "The remaining notes are on the crystal's structure and ground state.", "r²SCAN can give a metal moments that are too large, or that the real one lacks, and can choose the wrong order."], "caution": "The crystal's structure or ground state is in some doubt; see the notes after the results.", "values": {"anisotropy_constant_MJ_per_m3": null, "spin_magnetisation_T": 0.44, "orbital_moments_μB": {"spins along a": {"Cr": -0.008, "Se": 0.002}}}, "measured": ["Measured: saturation moment per atom 0.806 μB (spinel).", "Measured: saturation moment per atom 0.8 μB (spinel)."], "structure": {"origin_choice": 2, "cell": {"a": 10.828}, "sites": [["Hg", "8a", 0.125, 0.125, 0.125], ["Cr", "16d", 0.5, 0.5, 0.5], ["Se", "32e", 0.2654, 0.2654, 0.2654]], "relaxed_in": "r²SCAN", "starting_structure": "a calculated one from the Materials Project"}, "ground_state": {"method": "r²SCAN", "program": "dft", "energy_above_hull_meV_per_atom": 0, "magnetic_order": "ferromagnetic"}, "notes_on_the_results": {"notes": ["Spin–orbit coupling is added to the collinear state by second variation. In r²SCAN the spin moments within atomic spheres are Cr 2.95, Se −0.10 μB.", "The crystal and its order are cubic, so to second order in the coupling no direction is favoured. The fourth-order constant that is left isn't calculated. In a metal it is usually some hundredths of a MJ/m³, but can be much more where an atom has a large orbital moment.", "The remaining notes are on the crystal's structure and ground state.", "The gap depends on the magnetic order: on the k-points of the final runs in r²SCAN, an order with opposed spins at +17.2 meV per Cr has a gap of about 0.7 eV, where the given order has none.", "The ground state's bands, in r²SCAN, touch or overlap only slightly, and that functional can close a real gap."]}, "run_times": {"this_property": ["r²SCAN single point with force-theorem magnetic anisotropy (14 atoms, 5×5×5 k-mesh, spin-polarised): 80 s on 4 vCPUs (AMD EPYC)."]}}